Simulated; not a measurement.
{"formula": "Cs2UO2Se2", "space_group": "C2/m", "property": "electric field gradients and quadrupole couplings", "method": {"name": "r²SCAN+rVV10", "program": "dft", "known_error": "In our tests on 74 crystals, 83 quadrupole couplings of various elements lay typically 10% from the measured ones, and within 25% four times in five, though small ones can be far off."}, "notes": ["The gradients are for atoms at rest. Vzz is the tensor's principal value of largest size. A coupling is the size of eQVzz/h, for the isotope's tabulated quadrupole moment Q (Stone, IAEA, INDC(NDS)-0833, 2021). The gradients are calculated with harder PAW data than usual, which can change the gradients at elements other than U by about a tenth.", "Spin–orbit coupling is left out, which can move the gradients at and beside U. In our tests it moved some heavy elements' by next to nothing, and Bi's in Bi₂Se₃ by over half.", "The remaining notes are on the crystal's structure and ground state.", "The gap in r²SCAN+rVV10 is typically 20 to 30% too narrow, by our tests.", "With spin–orbit coupling a gap in r²SCAN+rVV10 is usually too narrow, so it needn't be nearer the real one than the gap without."], "structure": {"cell": {"a": 13.687, "b": 4.272, "c": 8.036, "beta": 119.86}, "sites": [["Cs", "4i", 0.1784, 0, 0.7001], ["U", "2a", 0, 0, 0], ["O", "4i", 0.1475, 0, 0.0634], ["Se", "4i", 0.4581, 0, 0.7366]], "relaxed_in": "r²SCAN+rVV10", "starting_structure": "a guess, made by putting other elements into another crystal's structure, and relaxing or resizing it with learned potentials"}, "values": {"sites": {"Cs": {"Vzz_1e21_V_per_m2": 3.21, "asymmetry": 0.5, "isotope": "133Cs", "quadrupole_coupling_size_MHz": 0.266, "highest_NQR_line_MHz": 0.056}, "U": {"Vzz_1e21_V_per_m2": 42.6, "asymmetry": 0.59, "Vzz_axis": "towards a neighbouring O"}, "O": {"Vzz_1e21_V_per_m2": 0.82, "asymmetry": 0.71, "isotope": "17O", "quadrupole_coupling_size_MHz": 0.509, "highest_NQR_line_MHz": 0.141}, "Se": {"Vzz_1e21_V_per_m2": -11.1, "asymmetry": 0.08}}}, "ground_state": {"method": "r²SCAN+rVV10", "program": "dft", "energy_above_hull_meV_per_atom": 0, "magnetic_order": "none"}, "run_times": {"this_property": ["r²SCAN+rVV10 single point with electric field gradients (7 atoms, 200 k-points, 800 eV cutoff): 83 s on 4 vCPUs (Intel Xeon)."]}}